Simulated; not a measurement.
{"formula": "Ag2PdP2O7", "space_group": "C2/c", "property": "Seebeck coefficient against doping and temperature", "of": {"carriers": "holes"}, "method": {"name": "Boltzmann equation at a constant relaxation time, on r²SCAN's bands with spin–orbit coupling", "program": "The DFT code and BoltzTraP2 26.3.1", "known_error": "In our only tests with gaps over 1 eV in r²SCAN, on three oxides and TiCoSb, whose gaps reach 2.2 eV, it fell short of all 14 measured coefficients, typically by a third."}, "notes": ["BoltzTraP2 interpolated the bands from 153 k-points that symmetry leaves distinct, and misses further points near the edges by about 1 meV.", "Each mass is that of one parabolic band with as many holes and the same conductivity or Seebeck coefficient.", "The values without an axis are for grains of all orientations side by side. In so low a symmetry the axes are the conductivity's principal ones, which are found anew at each doping and temperature.", "While one sign of carrier conducts, the coefficient depends on how the relaxation time changes with energy, and not on its length. The second set of values has scattering in proportion to the density of states, which in doped crystals missed measurements by more, nearly always falling short, and sometimes had the wrong sign.", "The highest power factor is sought among the dopings of 10¹⁷ to 10²¹ per cm³ that give the coefficient the carriers' own sign, and leave the Fermi level within 0.5 eV of the gap.", "Doping only moves the Fermi level in the static crystal's bands, which is crude at 10²¹ per cm³. Phonon drag and polarons are left out, and whether the crystal can be so doped or so heated isn't calculated.", "The remaining notes are on the crystal's structure and ground state.", "r²SCAN puts Cu's and Ag's filled d levels too high, so such a compound's gap is typically 0.8 to 1.5 eV too narrow, and can close."], "caution": "Some of these results are doubtful; see the notes after them.", "structure": {"cell": {"a": 16.272, "b": 5.554, "c": 8.56, "beta": 120.67}, "sites": [["Ag", "8f", 0.2435, 0.2056, 0.291], ["Pd", "4a", 0, 0, 0], ["P", "8f", 0.1023, 0.3429, 0.849], ["O", "4e", 0, 0.5245, 0.25], ["O", "8f", 0.1061, 0.1908, 0.003], ["O", "8f", 0.1068, 0.1918, 0.7028], ["O", "8f", 0.1792, 0.4692, 0.424]], "relaxed_in": "r²SCAN", "starting_structure": "a measured one from the Crystallography Open Database"}, "values": {"net_doping_per_cm3": [1e+18, 1e+19, 1e+20, 1e+21], "seebeck_coefficient_microvolt_per_K": {"300 K": [642, 445, 256, 105], "600 K": [737, 538, 342, 151], "900 K": [763, 578, 380, 182]}, "seebeck_coefficient_with_scattering_by_density_of_states_microvolt_per_K": {"300 K": [554, 356, 166, 31], "600 K": [663, 464, 268, 90], "900 K": [705, 522, 324, 132]}, "seebeck_coefficient_by_axis_microvolt_per_K": {"best conducting": {"300 K": [651, 454, 269, 128], "600 K": [754, 556, 358, 164], "900 K": [769, 586, 387, 187]}, "second": {"300 K": [640, 443, 249, 70], "600 K": [709, 511, 313, 120], "900 K": [750, 556, 358, 164]}, "third": {"300 K": [625, 428, 238, 78], "600 K": [720, 522, 325, 139], "900 K": [760, 575, 378, 186]}}, "conductivity_over_relaxation_time_1e18_per_ohm_m_s": {"300 K": [0.0092, 0.091, 0.87, 6.5], "600 K": [0.0056, 0.056, 0.55, 4.5], "900 K": [0.0037, 0.037, 0.36, 3.2]}, "conductivity_over_relaxation_time_by_axis_1e18_per_ohm_m_s": {"best conducting": {"300 K": [0.014, 0.14, 1.3, 11], "600 K": [0.0096, 0.096, 0.94, 8.4], "900 K": [0.0068, 0.067, 0.66, 6.0]}, "second": {"300 K": [0.0076, 0.075, 0.72, 4.4], "600 K": [0.004, 0.04, 0.38, 2.8], "900 K": [0.0023, 0.023, 0.23, 1.8]}, "third": {"300 K": [0.0062, 0.062, 0.58, 3.6], "600 K": [0.0032, 0.032, 0.31, 2.4], "900 K": [0.0021, 0.02, 0.2, 1.7]}}, "undoped_seebeck_coefficient_microvolt_per_K": {"900 K": -342}, "undoped_seebeck_coefficient_with_scattering_by_density_of_states_microvolt_per_K": {"900 K": -422}, "undoped_seebeck_coefficient_by_axis_microvolt_per_K": {"best conducting": {"900 K": -429}, "second": {"900 K": -373}, "third": {"900 K": 245}}, "undoped_conductivity_over_relaxation_time_1e18_per_ohm_m_s": {"900 K": 0.00063}, "undoped_conductivity_over_relaxation_time_by_axis_1e18_per_ohm_m_s": {"best conducting": {"900 K": 0.0013}, "second": {"900 K": 0.00037}, "third": {"900 K": 0.00021}}, "undoped_carriers_of_each_sign_per_cm3": {"900 K": 5.5e+16}, "fermi_level_below_the_valence_band_top_eV": {"300 K": [-0.13, -0.07, 0.0, 0.08], "600 K": [-0.33, -0.21, -0.09, 0.05], "900 K": [-0.56, -0.38, -0.2, -0.01]}, "conductivity_mass_in_electron_masses": {"300 K": [3.1, 3.1, 3.2, 4.4], "600 K": [5.0, 5.1, 5.2, 6.3], "900 K": [7.6, 7.6, 7.8, 8.9]}, "seebeck_mass_in_electron_masses": {"300 K": [3.2, 3.2, 3.3, 3.8], "600 K": [3.3, 3.3, 3.3, 3.1], "900 K": [3.0, 3.0, 3.0, 2.7]}, "highest_power_factor_over_relaxation_time_1e10_W_per_m_K2_s": {"300 K": 8.1, "600 K": 11, "900 K": 11}, "doping_at_that_power_factor_per_cm3": {"300 K": 5e+20, "600 K": 7e+20, "900 K": 9e+20}, "seebeck_coefficient_at_that_power_factor_microvolt_per_K": {"300 K": 145, "600 K": 185, "900 K": 196}, "gap_of_these_bands_eV": 1.54}, "ground_state": {"method": "r²SCAN", "program": "dft", "energy_above_hull_meV_per_atom": 0, "magnetic_order": "none"}, "notes_on_the_results": {"notes": ["The undoped crystal's own electrons and holes change the coefficient by 10 μV/K or more up to 10¹⁸ per cm³ at 900 K, and the second set's often at heavier doping and lower temperature too. Those values hang on the gap, and on giving electrons and holes the same relaxation time. r²SCAN usually makes a gap too narrow. HSE06 gives these bands a gap of 3.13 eV.", "The bands have a gap of 1.54 eV, against a gap of 1.56 eV without spin–orbit coupling.", "Within 0.3 eV of their top, the valence bands have maxima at Γ (one valley), at the zone-boundary point k = (0.5, 0.5, 0) (one valley, 0.08 eV lower) and at a point near k = (1, 0.36, 0) (2 valleys, 0.20 eV lower). Here k is in the reciprocal axes of the conventional cell. Valleys with a barrier of under 15 meV between them count as one.", "The undoped values hang on the gap, and the coefficient above all on the assumption that electrons and holes have the same relaxation time. At 900 K they hold only for a perfect crystal, since a real one's defects can outnumber so few carriers. At 300 and 600 K the gap is too wide for the sums to give them."]}, "run_times": {"this_property": ["r²SCAN+SOC single point with band energies, 2 runs (24 atoms, 36 k-points): 37 s (bands at 36 k-points) and 2.0 min (bands at 153 k-points) on 16 vCPUs (AMD EPYC).", "BoltzTraP2, band interpolation and Boltzmann transport (24 atoms, 17 bands, 153 irreducible k-points): 5 s on 4 vCPUs (AMD EPYC).", "BoltzTraP2, band interpolation and search for valleys (24 atoms, 17 bands, 153 irreducible k-points): 2 s on 4 vCPUs (AMD EPYC).", "Together these used 42 vCPU-minutes."]}}